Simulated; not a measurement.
{"formula": "Mn3Sn", "space_group": "Cmcm", "property": "the elastic constants, and the bulk, shear and Young's moduli", "method": {"name": "small strains, starting from the crystal as relaxed in SCAN", "program": "VASP 6.6.1", "run_in": "SCAN", "as_run": ["VASP strained the relaxed crystal, in SCAN."], "by_quantity": ["bulk modulus: SCAN, Hill's mean", "elastic constant C₁₁, elastic constant C₁₂, elastic constant C₁₃, elastic constant C₃₃, elastic constant C₄₄, elastic constant C₆₆: SCAN; in the listed cell's axes, as a mean over any domains of the calculated Cmcm structure"], "in_general": "The cell is strained slightly along each independent direction, its atoms are relaxed, and the elastic constants are read from the stresses, in the ground state's own method and magnetic order. The moduli are Hill's means for a dense polycrystal at 0 K. They say how a perfect crystal gives at first, and nothing of when it yields or breaks. Our DFT code, VASP or ABINIT gives the forces and stresses, and our own scripts fit the constants to them. Outside our DFT code they also relax the atoms, and they correct VASP's stress for its cutoff.", "caveats": ["Real crystals have a little extra Mn on the Sn sites. This is the ideal Mn₃Sn."]}, "notes": ["VASP strained the relaxed crystal, in SCAN."], "structure": {"cell": {"a": 5.723, "b": 9.759, "c": 4.562}, "sites": [["Mn", "4c", 0, 0.1476, 0.25], ["Mn", "8g", 0.2422, 0.9104, 0.25], ["Sn", "4c", 0, 0.6613, 0.25]], "relaxed_in": "SCAN", "starting_structure": "a measured one from the Crystallography Open Database"}, "values": {"bulk_modulus_in_GPa": 45, "shear_modulus_in_GPa": 48, "Young's_modulus_in_GPa": 107}, "notes_on_the_results": {"notes": ["Elastic constants in GPa (atoms relaxed under strains of about 2%, x along a and y in the plane of a and b): C₁₁ = 79.1, C₁₂ = −5.9, C₁₃ = 30.5, C₂₂ = 106, C₂₃ = 27.0, C₃₃ = 158, C₄₄ = 42.1, C₅₅ = 56.2, C₆₆ = 52.3.", "A polycrystal, by Hill's mean: bulk modulus 45.3 GPa, shear modulus 48.2 GPa, Young's modulus 107 GPa, Poisson's ratio 0.11."], "on_the_method": {"caveats": ["Its ground state is ferrimagnetic by opposed spins, unequal in size or number, on sites that are all alike in the starting structure."]}}, "run_times": {"this_calculation": ["The learned potential PET-OMat, finite-difference Hessian to precondition DFT's relaxation, 7 runs (8 atoms): 11 to 12 s each on 4 vCPUs (AMD EPYC), summing to 79 s.", "VASP, SCAN relaxation in a fixed cell for the elastic constants, 7 runs (8 atoms, 2,160 k-points, spin-polarised): from 69 min (3 steps) to 8.0 h (7 steps) on 32 vCPUs, summing to 31 h.", "Together these used 1006 vCPU-hours."]}}